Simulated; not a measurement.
{"formula": "InAl2F9", "space_group": "P321", "property": "electronic permittivity and Born charges", "method": {"name": "HSE06 perturbation theory, with the ions held, on the structure from r²SCAN", "program": "dft", "known_error": "In our tests of HSE06 on 19 crystals without moments, the electronic permittivity was typically 2% from the measured one, and at worst 35% too low."}, "notes": ["The indices and the reflectance, at normal incidence, hold well below the gap and above the vibrations, and the polarisability is by Clausius and Mossotti's relation. A single permittivity is a mean over directions, and the single index and the reflectance follow from the mean electronic permittivity. The principal indices are listed lowest first, and the birefringence is their spread.", "Tensors have x along a and y in the plane of a and b, and a Born tensor is that of the atom at its site's listed position, with a row for each direction of the field. An element's sites are numbered in the structure's order.", "The structure's stability wasn't tested in HSE06.", "The remaining notes are on the crystal's structure and ground state.", "The gap of a halide in r²SCAN is typically 25 to 35% too narrow, by our tests."], "values": {"electronic_permittivity": 1.98, "refractive_index": 1.41, "principal_refractive_indices": [1.401, 1.401, 1.418], "birefringence": 0.016, "reflectance_below_the_gap": 0.029, "electronic_polarisability_Å3_per_formula_unit": 8.62, "electronic_permittivity_tensor": [[1.96, 0, 0], [0, 1.96, 0], [0, 0, 2.01]], "born_charges_e": [{"site": "In", "mean": 3.17, "tensor": [[3.09, 0, 0], [0, 3.09, 0], [0, 0, 3.33]]}, {"site": "Al", "mean": 3.07, "tensor": [[3.02, -0.21, 0], [0.21, 3.02, 0], [0, 0, 3.15]]}, {"site": "F1", "mean": -1.03, "tensor": [[-0.75, 0, 0], [0, -1.26, -0.39], [0, -0.45, -1.06]]}, {"site": "F2", "mean": -1.04, "tensor": [[-0.73, 0.02, 0], [-0.04, -1.31, -0.5], [-0.01, -0.45, -1.07]]}]}, "structure": {"cell": {"a": 5, "c": 6.775}, "sites": [["In", "1a", 0, 0, 0], ["Al", "2d", "1/3", "2/3", 0.351], ["F", "3f", 0.5864, 0, 0.5], ["F", "6g", 0.0761, 0.352, 0.1933]], "relaxed_in": "r²SCAN", "starting_structure": "a calculated one, made by putting other elements into a structure from the Materials Project or the Crystallography Open Database and relaxing it with the learned potential PET-OMat"}, "ground_state": {"method": "r²SCAN", "program": "dft", "energy_above_hull_meV_per_atom": 28, "magnetic_order": "none"}, "run_times": {"this_property": ["HSE06 single point (12 atoms, 18 k-points): 9 s on 16 vCPUs (AMD EPYC).", "HSE06 DFPT permittivity and Born charges with their ground state (12 atoms, 18 k-points, further k-points of its own for the field's response): 27 s on 16 vCPUs (AMD EPYC).", "Together these used 9.6 vCPU-minutes."]}}